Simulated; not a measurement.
{"material": "amorphous SiO₂/largely crystalline HfO₂ with an oxide layer of 75% Zr and 25% Dy", "family": "dipole layers between amorphous silica and largely crystalline hafnia", "design": {"dopant": "Dy", "codopant": "Zr", "share": 75}, "added_cations_1e14_per_cm2": {"Dy": 1.81, "Zr": 5.44}, "method": "Learned potentials made this structure. NEP89 quenched the two films, and PET-MAD relaxed them, and then, with every mass set to 25 u, melted the middle of the stack at 5000 K, held it at 3200 K for 4.5 ps, cooled it to 1400 K in 9 ps and then to 100 K, and relaxed it. r²SCAN in our DFT code at 500 eV (PAW, Γ point, dipole correction) then relaxed it for up to 12 steps, towards 0.12 eV/Å. Atoms tagged 0 stayed where the potentials put them, and those tagged 2 moved as one body. The undoped stacks' and crystalline oxides' values were calculated beforehand in our DFT code, with the same PAW files. A threshold shift is the vacuum step of a blank, which is the same stack with a layer of HfO₂, less this stack's. The learned potential is poor for open 4f shells, so it melted Y in place of Dy, and only the DFT relaxation tells the two apart. There Dy is trivalent, with its 4f electrons held in the core, so their levels are left out of the gap.", "check_against_measurements": "This method missed its check: for six elements, differences between mean shifts were 0.32 V off, where 0.25 was allowed and predicting no change gives 0.44. That supports a large change's direction, and not its size. The other quantities are unchecked. Measured with Dy alone, in other stacks: about −0.25 V from a 1 nm cap, of which an unknown share reached the interface (Van Elshocht et al., Journal of Vacuum Science and Technology B 27, 209, 2009). No measured shift was compared for Zr.", "limits": "There is no silicon channel, gate metal or fixed charge, and the layer was put at the interface by hand. The potentials have no explicit long-range electrostatics. PET-MAD's energies favour large dipoles more than r²SCAN's do, so it probably exaggerates differences between layers. The slab's free faces can set its gap. The melt's height is fixed by an assumed volume for each oxide, which the added thickness mostly repeats.", "note": "This is one small glass. Its step scatters from glass to glass by 0.6 to 1.2 V, depending on the layer, so only the mean of many is a prediction. A state's shares are as our DFT code divides it among the atoms, and another division would give other shares.", "caution": "Some of these results are doubtful; see the notes after them.", "zero_of_the_shifts": "The blank only adds HfO₂ to HfO₂, which should shift nothing, yet its vacuum step lies 0.26 ± 0.05 V from that of the stack with no layer, for an unknown cause. So the zero of these shifts is unsure by about that much, and those from the blank were mostly more negative than the measured ones. This layer's mean shift is negative from the blank and positive from the stack with no layer, so the calculation doesn't show which way it moves a threshold.", "threshold_shift_of_all_cells_V": {"mean": -0.199, "standard_error": 0.063, "cells": 128, "mean_from_the_stack_with_no_layer": 0.065}, "r2SCAN": {"vacuum_step_hafnia_less_silica_eV": -0.388, "slab_gap_eV": 3.28, "highest_filled_state_shares": {"O": 0.96, "Si": 0.0, "Hf": 0.04, "Zr": 0.0, "Dy": 0.0}, "lowest_empty_state_shares": {"O": 0.36, "Si": 0.01, "Hf": 0.15, "Zr": 0.46, "Dy": 0.02}, "threshold_shift_V": -0.757, "largest_force_left_eV_per_angstrom": 0.092, "dopants": {"Dy": {"effective_coordination_number": 4.61, "oxygen_bond_angstrom": 2.239, "share_of_its_oxygens_on_Si": 0.27, "share_of_its_oxygens_on_Hf": 0.55}, "Zr": {"effective_coordination_number": 5.14, "oxygen_bond_angstrom": 2.085, "share_of_its_oxygens_on_Si": 0.44, "share_of_its_oxygens_on_Hf": 0.48}}, "Si_O_Si_bridges": 42, "oxygens_on_one_Si": 12, "O_O_bonds": 0}, "structure_from_the_learned_potentials": {"cell_angstrom": [10.5, 10.5, 29.0], "elements": "O O O O O O O O O Si O O Si Si O Si Si Si O O O O O O O Si O O O O O Si O O O O O O O O O O Si Si Si O Si O O O Si O O O Si Si O O Si Si Si O Si O Si Si O O Si O Si Si O Hf O O Hf Hf Hf O O Hf Hf O O O O Hf O O O O Hf Hf Hf Hf Hf O O O O Hf Hf O O O Hf O Hf O O O Hf Hf O O Hf O O Hf O Hf O O O Hf Hf O O O O O O Hf O O O O O O O O O O Zr O O O O O O Zr O O Dy O O Zr Dy O Zr O Zr O O Zr O", "tags": "01101110110101000101001000100111001000011100110111111101000100000100111121112212122111121122111111222112222212221121222222121221111122122212111111111111111111111111111", "positions_angstrom": [[2.528, 2.356, 7.727], [2.382, 8.982, 10.484], [9.689, 0.178, 10.587], [9.384, 2.866, 5.455], [3.263, 3.762, 10.453], [9.827, 3.948, 14.057], [3.863, 9.953, 12.543], [5.701, 1.542, 8.113], [4.647, 6.001, 9.732], [1.696, 7.633, 9.935], [9.777, 0.232, 5.724], [2.299, 6.294, 10.616], [1.121, 2.605, 8.501], [10.003, 0.123, 12.182], [4.651, 5.591, 5.185], [5.046, 5.304, 8.339], [5.757, 1.38, 6.5], [8.712, 0.225, 9.299], [10.267, 6.33, 7.54], [9.764, 1.648, 12.717], [6.161, 8.542, 7.842], [0.676, 4.146, 8.345], [8.102, 1.789, 9.028], [8.3, 8.687, 6.173], [2.06, 7.514, 8.325], [2.782, 2.344, 6.109], [6.165, 2.175, 10.757], [6.246, 7.569, 5.399], [6.214, 5.723, 7.307], [9.123, 9.544, 13.017], [0.134, 7.521, 10.412], [9.785, 6.281, 11.1], [2.756, 3.814, 5.421], [6.211, 10.37, 6.025], [5.133, 3.032, 13.08], [10.495, 1.789, 7.66], [9.468, 9.701, 8.179], [2.093, 6.323, 6.016], [4.251, 1.66, 5.887], [4.911, 9.286, 10.142], [1.222, 2.205, 10.05], [7.333, 10.01, 9.695], [6.706, 8.83, 6.345], [8.045, 3.649, 6.041], [3.648, 9.913, 10.9], [6.384, 8.071, 13.331], [3.29, 5.213, 6.003], [6.389, 0.765, 12.964], [1.082, 10.372, 12.51], [6.814, 7.481, 10.1], [3.549, 5.331, 10.762], [5.949, 3.952, 8.947], [7.648, 3.176, 12.726], [8.556, 6.682, 12.097], [1.117, 7.121, 7.054], [8.929, 2.684, 13.612], [1.428, 1.684, 5.46], [7.371, 4.934, 5.213], [9.78, 4.975, 8.306], [2.615, 2.312, 10.869], [6.162, 5.963, 5.702], [6.855, 2.518, 6.064], [9.676, 9.382, 6.608], [8.59, 4.231, 7.481], [10.389, 1.69, 6.028], [6.303, 8.82, 9.431], [3.717, 4.89, 7.534], [0.492, 8.458, 6.363], [6.342, 2.254, 12.352], [9.302, 5.339, 9.831], [6.534, 2.424, 9.194], [0.161, 5.297, 13.716], [3.553, 9.004, 23.815], [3.537, 3.947, 18.664], [8.795, 10.342, 17.771], [3.878, 10.153, 15.205], [1.804, 2.603, 23.385], [1.804, 7.852, 23.382], [0.137, 4.041, 18.4], [7.055, 6.563, 23.751], [5.272, 3.254, 19.354], [3.553, 5.188, 22.284], [5.304, 7.851, 23.383], [2.672, 8.238, 18.741], [9.708, 9.033, 15.73], [3.624, 0.235, 20.163], [7.254, 5.245, 20.13], [0.057, 10.439, 22.284], [1.1, 6.11, 17.794], [10.47, 7.826, 19.501], [0.051, 3.754, 23.808], [5.302, 9.319, 21.995], [1.902, 1.038, 19.628], [5.394, 1.148, 19.424], [7.307, 3.862, 18.675], [1.983, 1.886, 16.603], [5.704, 6.034, 16.244], [7.768, 7.82, 18.584], [0.054, 6.564, 23.751], [3.555, 1.314, 23.757], [1.804, 4.068, 21.993], [6.962, 8.95, 17.214], [3.618, 9.226, 17.212], [8.806, 9.322, 21.991], [1.806, 1.341, 21.803], [8.807, 6.593, 21.797], [8.804, 2.601, 23.378], [0.055, 9.006, 23.809], [8.708, 0.987, 19.52], [7.051, 3.752, 23.804], [5.3, 1.34, 21.797], [7.055, 1.312, 23.748], [8.821, 6.54, 19.639], [1.751, 6.771, 19.735], [5.304, 6.59, 21.8], [8.95, 5.161, 18.097], [5.302, 2.602, 23.378], [8.803, 4.071, 21.99], [8.809, 1.343, 21.795], [0.053, 5.187, 22.283], [1.806, 6.59, 21.8], [7.054, 10.436, 22.282], [0.091, 0.27, 20.055], [3.554, 3.755, 23.811], [1.802, 10.489, 17.681], [7.053, 5.188, 22.283], [3.554, 10.437, 22.289], [0.141, 5.293, 20.116], [3.992, 5.554, 17.461], [5.374, 10.128, 17.965], [7.356, 7.197, 15.806], [0.974, 0.694, 15.183], [1.807, 9.316, 21.991], [8.805, 7.854, 23.379], [7.015, 0.112, 20.2], [3.554, 6.563, 23.755], [0.054, 1.313, 23.755], [5.301, 4.069, 21.989], [3.026, 2.369, 14.931], [7.054, 9.004, 23.808], [7.154, 9.837, 15.36], [8.46, 1.922, 14.959], [0.01, 2.16, 17.137], [10.024, 6.591, 14.434], [2.438, 0.599, 13.741], [1.967, 3.912, 17.04], [0.271, 5.424, 12.099], [2.449, 2.387, 12.486], [1.673, 3.007, 19.415], [2.315, 7.906, 16.157], [3.446, 0.979, 10.489], [9.497, 0.625, 15.991], [6.527, 4.485, 16.986], [1.697, 5.083, 14.322], [6.4, 6.503, 11.806], [7.106, 1.85, 18.437], [9.175, 2.939, 19.332], [5.627, 9.802, 14.001], [0.479, 8.544, 17.509], [4.282, 5.394, 14.951], [2.403, 5.909, 16.199], [5.144, 7.931, 16.823], [3.548, 3.956, 13.692], [3.493, 1.859, 18.06], [3.176, 5.296, 20.074], [8.592, 8.043, 14.28], [4.236, 5.448, 12.211]]}, "structure_after_r2SCAN": {"cell_angstrom": [10.5, 10.5, 29.0], "elements": "O O O O O O O O O Si O O Si Si O Si Si Si O O O O O O O Si O O O O O Si O O O O O O O O O O Si Si Si O Si O O O Si O O O Si Si O O Si Si Si O Si O Si Si O O Si O Si Si O Hf O O Hf Hf Hf O O Hf Hf O O O O Hf O O O O Hf Hf Hf Hf Hf O O O O Hf Hf O O O Hf O Hf O O O Hf Hf O O Hf O O Hf O Hf O O O Hf Hf O O O O O O Hf O O O O O O O O O O Zr O O O O O O Zr O O Dy O O Zr Dy O Zr O Zr O O Zr O", "tags": "01101110110101000101001000100111001000011100110111111101000100000100111121112212122111121122111111222112222212221121222222121221111122122212111111111111111111111111111", "positions_angstrom": [[2.528, 2.356, 7.727], [2.467, 8.824, 10.516], [9.718, 0.182, 10.565], [9.384, 2.866, 5.455], [3.338, 3.642, 10.306], [9.89, 3.86, 14.062], [3.974, 9.907, 12.457], [5.701, 1.542, 8.113], [4.66, 5.988, 9.736], [1.728, 7.526, 9.943], [9.777, 0.232, 5.724], [2.281, 6.121, 10.538], [1.121, 2.605, 8.501], [10.109, 0.06, 12.138], [4.651, 5.591, 5.185], [5.046, 5.304, 8.339], [5.757, 1.38, 6.5], [8.721, 0.215, 9.302], [10.267, 6.33, 7.54], [9.943, 1.571, 12.738], [6.161, 8.542, 7.842], [0.676, 4.146, 8.345], [8.102, 1.766, 9.01], [8.3, 8.687, 6.173], [2.06, 7.514, 8.325], [2.782, 2.344, 6.109], [6.174, 2.158, 10.735], [6.246, 7.569, 5.399], [6.214, 5.723, 7.307], [9.237, 9.479, 12.968], [0.169, 7.447, 10.436], [9.806, 6.201, 11.094], [2.756, 3.814, 5.421], [6.211, 10.37, 6.025], [5.286, 2.89, 13.114], [10.495, 1.789, 7.66], [9.468, 9.701, 8.179], [2.093, 6.323, 6.016], [4.251, 1.66, 5.887], [4.965, 9.155, 10.118], [1.244, 2.164, 10.034], [7.362, 9.969, 9.717], [6.706, 8.83, 6.345], [8.045, 3.649, 6.041], [3.706, 9.816, 10.839], [6.408, 7.978, 13.207], [3.29, 5.213, 6.003], [6.559, 0.634, 12.855], [1.194, 10.276, 12.372], [6.915, 7.393, 10.037], [3.564, 5.201, 10.701], [5.963, 3.949, 8.936], [7.79, 3.051, 12.636], [8.591, 6.613, 12.106], [1.117, 7.121, 7.054], [9.03, 2.581, 13.59], [1.428, 1.684, 5.46], [7.371, 4.934, 5.213], [9.78, 4.975, 8.306], [2.693, 2.199, 10.764], [6.162, 5.963, 5.702], [6.855, 2.518, 6.064], [9.676, 9.382, 6.608], [8.59, 4.231, 7.481], [10.389, 1.69, 6.028], [6.373, 8.751, 9.428], [3.717, 4.89, 7.534], [0.492, 8.458, 6.363], [6.466, 2.143, 12.318], [9.276, 5.307, 9.82], [6.544, 2.419, 9.182], [0.26, 5.163, 13.652], [3.653, 8.719, 23.637], [3.662, 3.714, 18.487], [8.921, 10.107, 17.628], [3.983, 9.976, 15.104], [1.904, 2.318, 23.207], [1.905, 7.567, 23.204], [0.222, 3.805, 18.232], [7.156, 6.278, 23.573], [5.388, 3.018, 19.19], [3.653, 4.903, 22.106], [5.404, 7.566, 23.205], [2.771, 8.0, 18.614], [9.802, 8.825, 15.615], [3.73, -0.028, 19.977], [7.362, 4.98, 19.953], [0.158, 10.154, 22.106], [1.185, 5.926, 17.63], [10.568, 7.573, 19.371], [0.152, 3.469, 23.63], [5.403, 9.034, 21.817], [1.997, 0.781, 19.493], [5.499, 0.916, 19.279], [7.41, 3.613, 18.498], [2.064, 1.676, 16.507], [5.811, 5.848, 16.119], [7.89, 7.57, 18.408], [0.155, 6.28, 23.573], [3.655, 1.029, 23.579], [1.905, 3.783, 21.815], [7.073, 8.757, 17.103], [3.724, 9.017, 17.113], [8.906, 9.038, 21.813], [1.906, 1.056, 21.625], [8.907, 6.308, 21.619], [8.904, 2.316, 23.2], [0.155, 8.721, 23.631], [8.814, 0.749, 19.379], [7.151, 3.467, 23.626], [5.401, 1.055, 21.619], [7.155, 1.028, 23.57], [8.925, 6.278, 19.473], [1.846, 6.527, 19.579], [5.404, 6.306, 21.621], [9.048, 4.92, 17.913], [5.402, 2.317, 23.2], [8.904, 3.786, 21.812], [8.91, 1.058, 21.617], [0.154, 4.902, 22.105], [1.907, 6.305, 21.621], [7.154, 10.151, 22.104], [0.191, -0.004, 19.883], [3.654, 3.47, 23.632], [1.906, 10.258, 17.554], [7.153, 4.903, 22.104], [3.654, 10.152, 22.11], [0.24, 5.03, 19.938], [4.088, 5.341, 17.314], [5.492, 9.926, 17.812], [7.438, 7.019, 15.614], [1.072, 0.47, 15.083], [1.907, 9.031, 21.813], [8.906, 7.57, 23.201], [7.12, -0.154, 20.018], [3.654, 6.278, 23.576], [0.154, 1.028, 23.576], [5.402, 3.784, 21.81], [3.097, 2.176, 14.826], [7.155, 8.719, 23.63], [7.279, 9.677, 15.259], [8.52, 1.798, 14.902], [0.082, 1.926, 16.991], [10.186, 6.484, 14.357], [2.533, 0.452, 13.66], [2.059, 3.714, 16.876], [0.273, 5.273, 12.029], [2.601, 2.258, 12.377], [1.775, 2.731, 19.199], [2.423, 7.734, 16.038], [3.463, 0.845, 10.323], [9.566, 0.417, 15.839], [6.61, 4.271, 16.831], [1.808, 4.92, 14.19], [6.415, 6.42, 11.743], [7.22, 1.602, 18.285], [9.282, 2.702, 19.172], [5.735, 9.707, 13.921], [0.572, 8.359, 17.396], [4.404, 5.244, 14.819], [2.499, 5.74, 16.081], [5.258, 7.715, 16.753], [3.654, 3.777, 13.637], [3.623, 1.627, 17.885], [3.264, 5.025, 19.892], [8.707, 7.89, 14.165], [4.265, 5.272, 12.137]]}, "notes_on_the_results": {"known_limit": "Where our DFT code holds a lanthanide's 4f shell in the core, it uses pslibrary's PAW files with an added f projector. That projector was set by agreement with VASP, so a repeat in VASP isn't wholly independent. "}, "run_times": ["melt and quench of 2 cells with the learned potential PET-MAD, 64 runs (167 atoms): 2,020 to 5,222 s each on 4 vCPUs (AMD EPYC, Intel Xeon).", "r²SCAN relaxation in our DFT code, 128 runs (167 atoms): 122 to 805 s each on 16 vCPUs (AMD EPYC, Intel Xeon).", "HSE06 single point in our DFT code, 4 runs (167 atoms): 458 to 646 s each on 16 vCPUs (AMD EPYC)."]}